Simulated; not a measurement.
{"formula": "Ba5Mg4Ag", "space_group": "P4/mmm", "property": "relaxed structure and formation energy", "method": {"name": "r²SCAN", "program": "dft", "known_error": "On alloys and other crystals with few anions or none in our tests, it missed measured formation enthalpies by 0.05 eV per atom and volumes by 1.5% on average. Its competing phases and elements may have used any of our builds. Put on one zero, their energies agreed within 0.13 meV per atom in nine of ten, but about one magnetic run in fifty ended in another state."}, "notes": ["A learned potential took the relaxation's first steps, and DFT finished it. No distortion of lower symmetry was looked for, except any that an order of spins or orbitals brings, so the crystal may be unstable against one.", "The hull is built from a list of measured and predicted phases of these elements, in the same method. Most of those were relaxed by a learned potential and then loosely by DFT, which in a few left the potential's cell as it was.", "In our tests the cohesive energies of 22 transition metals missed by 0.4 eV per atom on average, and a compound carries its elements' errors in proportion.", "The states at the Fermi level are averaged over about 0.1 eV.", "A label such as Ba1 counts that element's sites, in the structure's order.", "The formation energy is relative to bcc Ba, hcp Mg and fcc Ag.", "Our list of phases has no other structure of this formula, so none was compared."], "structure": {"cell": {"a": 4.284, "c": 21.941}, "sites": [["Ba", "1a", 0, 0, 0], ["Ba", "2g", 0, 0, 0.2046], ["Ba", "2g", 0, 0, 0.4107], ["Mg", "2h", 0.5, 0.5, 0.1033], ["Mg", "2h", 0.5, 0.5, 0.3061], ["Ag", "1d", 0.5, 0.5, 0.5]], "relaxed_in": "r²SCAN", "before_relaxation": {"source": "a calculated one from the Alexandria database", "space_group": "P4/mmm", "cell": {"a": 4.263, "c": 22.142}, "sites": [["Ba", "1a", 0, 0, 0], ["Ba", "2g", 0, 0, 0.2032], ["Ba", "2g", 0, 0, 0.4092], ["Mg", "2h", 0.5, 0.5, 0.1025], ["Mg", "2h", 0.5, 0.5, 0.3045], ["Ag", "1d", 0.5, 0.5, 0.5]]}}, "values": {"formation_energy_eV_per_atom": -0.079, "energy_above_hull_meV_per_atom": 32, "cohesive_energy_eV_per_atom": 2.07, "band_gap_eV": 0.0, "states_at_fermi_level_per_eV_per_atom": 0.9, "unenhanced_sommerfeld_coefficient_mJ_per_K2_per_mol_of_atoms": 2.11, "density_g_per_cm3": 3.68, "volume_Å3_per_atom": 40.27, "magnetic_order": "none", "dimensions_of_bonding": 3, "is_polar": false, "nearest_neighbours_Å": {"Ba–Ag": 3.61, "Ba–Mg": 3.76}, "neighbours": {"Ba1": "8 Mg at 3.78 Å and 4 Ba at 4.28 Å", "Ba2": "8 Mg at 3.76 Å and 4 Ba at 4.28 Å", "Ba3": "4 Ag at 3.61 Å, 4 Mg at 3.80 Å and 5 Ba (1 at 3.92 and 4 at 4.28 Å)", "Mg1": "8 Ba (4 at 3.76 and 4 at 3.78 Å)", "Mg2": "8 Ba (4 at 3.76 and 4 at 3.80 Å)", "Ag": "8 Ba at 3.61 Å [cube]"}, "lowest_mixture_of_other_formulas": [{"formula": "BaMg2", "space_group": "P6_3/mmc", "share_of_atoms": 0.6, "formation_energy_eV_per_atom": -0.097, "structure_is_from": "the Materials Project"}, {"formula": "BaAg", "space_group": "Pnma", "share_of_atoms": 0.2, "formation_energy_eV_per_atom": -0.267, "structure_is_from": "the Materials Project"}, {"formula": "Ba", "share_of_atoms": 0.2}], "energy_above_that_mixture_meV_per_atom": 32}, "notes_on_the_results": {"notes": ["The relaxed crystal is itself among the listed phases, one from Alexandria.", "No moments survive from a start with parallel spins."]}, "run_times": {"relaxation_and_ground_state": ["The learned potential PET-MAD, first guess at the structure, which DFT may not use (10 atoms): 15 s on 4 vCPUs (AMD EPYC).", "r²SCAN single point, 3 runs (10 atoms): from 11 s (98 k-points, light settings) to 41 s (32 k-points, spin-polarised) on 4 vCPUs (AMD EPYC), summing to 76 s.", "r²SCAN relaxation, 2 runs (10 atoms): 11 s (98 k-points, 5 steps) and 14 s (256 k-points, 3 steps) on 16 vCPUs (AMD EPYC).", "r²SCAN single point with band energies (10 atoms, 128 k-points, bands at 75 k-points): 12 s on 16 vCPUs (AMD EPYC).", "Together these used 16 vCPU-minutes."]}}